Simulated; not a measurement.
{"material": "amorphous Ge₂₂Te₅₈Se₂₀", "family": "selector and phase-change alloys", "design": {"base": "Te", "second": "Se", "second_percent": 20, "third": "Ge", "third_percent": 22, "fourth": null, "fourth_percent": 0}, "nominal_atomic_percent": {"Ge": 22.0, "Se": 20.0, "Te": 58.0}, "method": "One cell of this glass, which learned potentials quenched from the melt and DFT then relaxed. One cell's values scatter about the glass's. The melts were cooled under a load, which was chosen to bring six trial glasses near their measured densities. So fast a quench leaves more disorder than a real glass has, and the composition may really crystallise or unmix. VASP then calculated the cells in r²SCAN+rVV10 at one k-point, without spin. A cell counts as relaxed if no force is over 0.15 eV/Å. A learned potential proposes how the ions follow a strain or a field, and directions in which it slides are pinned. That can leave one cell's modulus a fifth too high. The moduli are Voigt's averages, an upper bound. Neighbours are counted within 0.4 Å of the sum of their covalent radii but not across four-membered rings, and their means are over the atoms. The mean bond length averages each kind of bond's median. The formation energy is from the elements' crystals and molecules, whose runs had their own cutoff and k-meshes, with no correction. The electrons' responses are plain r²SCAN's. The spectrum is of independent electrons on a finer mesh, with the empty bands raised by HSE06's shift. Tauc's line is fitted where α is 100,000 to 400,000 per cm. The index is at 1550 nm, from that spectrum alone. The index leaves out the defects' absorption, below the Tauc gap or under 0.25 eV in r²SCAN. A nearly gapless cell's index can be a fifth from the others'.", "check_against_measurements": {"summary": "Against measurements on chalcogenide films and glasses, this method's mean error, and its root-mean-square error in a change, were: density 3% low and 4% (32 cases, and 1 with no value); Young's modulus 14% low and 20% (32 cases); index 7% high and 11% (18 cases); dielectric constant κ 4% high and 24% (8 cases, and 2 with no value); Tauc gap 22% low and 29% (27 cases). Over amorphous materials of all sorts, they were 1% high and 2% for 50 bond lengths, and 1% high and 13% for 53 coordination numbers. Between like materials the Tauc gap did no better than predicting no change. There were too few cases to judge dielectric constant κ. No formation energy or thermal conductivity was compared.", "properties": {"density": {"bar": "met", "least_change_taken_as_resolved": "10%"}, "Young's modulus": {"bar": "missed, with an error in a change of 20%, against a bar of 13% and 44% for predicting no change", "least_change_taken_as_resolved": "22%"}, "refractive index": {"bar": "missed, with an error in a change of 11%, against a bar of 3.5% and 22% for predicting no change", "least_change_taken_as_resolved": "13%"}, "mean bond length": {"bar": "missed, with an error in a change of 2.7% among films, against a bar of 2% and 22% for predicting no change", "least_change_taken_as_resolved": "4%"}, "mean coordination number": {"bar": "missed, with an error in a change of 13% (15% among films), against a bar of 10% and 69% for predicting no change", "least_change_taken_as_resolved": "17%"}}, "failed": {"Tauc gap, between like materials": "an error in a change of 29%, against a bar of 9% and 24% for predicting no change"}}, "atoms_in_the_cell": {"Ge": 22, "Se": 20, "Te": 58}, "density_g_per_cm3": 4.982, "youngs_modulus_gpa": 16.591, "mean_coordination": 2.5, "mean_bond_length_angstrom": 2.602, "formation_energy_ev_per_atom": -0.005, "bulk_modulus_gpa": 12.657, "shear_modulus_gpa": 6.473, "failures": [], "structure_from_the_learned_potential": {"cubic_cell_side_angstrom": 15.08, "positions_angstrom": {"Ge": [[9.693, 2.615, 7.829], [12.134, 2.745, 0.619], [12.584, 14.394, 1.248], [10.048, 11.495, 11.048], [3.933, 8.782, 10.765], [3.915, 7.987, 7.304], [6.233, 3.529, 12.928], [12.135, 10.739, 0.85], [12.627, 6.255, 12.608], [13.571, 13.27, 4.525], [9.567, 10.44, 8.828], [4.603, 1.335, 4.877], [0.536, 4.596, 1.549], [1.644, 6.834, 5.207], [12.046, 15.026, 6.61], [6.368, 7.149, 12.57], [7.318, 9.057, 11.221], [0.546, 14.259, 13.91], [9.232, 14.12, 8.994], [2.766, 13.452, 11.047], [9.956, 4.422, 14.251], [13.064, 4.123, 9.819]], "Se": [[11.366, 2.186, 6.167], [4.626, 6.997, 9.318], [8.019, 0.946, 8.283], [4.084, 7.703, 12.876], [14.545, 14.087, 2.499], [8.667, 13.436, 11.195], [10.977, 2.382, 13.601], [10.223, 6.125, 12.675], [14.163, 10.483, 1.907], [8.301, 8.447, 9.142], [4.878, 14.417, 10.447], [11.354, 1.143, 2.18], [5.534, 10.551, 10.746], [13.279, 14.823, 14.083], [10.887, 12.746, 1.238], [14.378, 14.833, 6.149], [11.093, 4.827, 1.229], [11.226, 13.567, 4.922], [13.826, 4.291, 12.07], [6.791, 5.152, 11.329]], "Te": [[14.704, 2.459, 8.689], [8.29, 4.5, 6.637], [1.488, 9.546, 10.635], [8.139, 10.403, 1.383], [8.11, 14.583, 3.285], [13.398, 6.981, 15.016], [9.125, 9.928, 12.853], [3.76, 3.162, 13.511], [8.102, 10.789, 4.106], [3.441, 12.139, 13.209], [1.828, 11.991, 9.11], [3.572, 9.22, 2.452], [2.242, 0.153, 0.651], [6.615, 8.55, 4.801], [7.482, 4.208, 0.129], [11.796, 14.499, 9.131], [10.387, 8.817, 1.256], [10.534, 3.562, 10.08], [2.106, 1.612, 4.189], [10.638, 7.274, 4.421], [8.385, 0.864, 14.826], [4.155, 6.175, 5.452], [0.769, 11.681, 13.691], [14.692, 2.528, 0.301], [8.198, 6.548, 3.494], [0.711, 8.024, 14.157], [11.49, 9.424, 7.435], [2.174, 5.763, 14.919], [2.021, 10.675, 5.827], [2.881, 11.778, 1.871], [7.448, 1.321, 12.268], [8.318, 12.253, 7.428], [10.569, 6.029, 6.982], [12.71, 8.022, 10.702], [12.537, 12.072, 11.473], [4.223, 0.322, 13.799], [4.749, 10.393, 6.754], [12.822, 10.119, 13.405], [5.443, 13.888, 4.431], [2.729, 3.968, 2.824], [2.51, 13.121, 4.397], [5.12, 2.788, 7.051], [3.711, 2.609, 9.391], [13.776, 5.57, 3.241], [13.977, 10.698, 4.77], [8.374, 2.164, 4.337], [6.194, 14.777, 1.102], [5.0, 13.936, 7.899], [1.641, 4.397, 8.918], [1.114, 7.975, 2.925], [13.684, 6.379, 8.665], [2.344, 14.506, 7.423], [13.594, 11.165, 7.666], [7.14, 7.011, 15.065], [0.987, 0.234, 11.582], [5.958, 3.04, 3.403], [1.291, 8.213, 7.423], [15.047, 4.836, 5.569]]}}, "structure_relaxed_by_dft": {"cubic_cell_side_angstrom": 15.22, "positions_angstrom": {"Ge": [[9.74, 2.608, 7.959], [12.302, 2.693, 0.63], [12.744, 14.468, 1.181], [10.058, 11.586, 11.206], [3.976, 8.849, 10.773], [3.847, 8.022, 7.26], [6.407, 3.558, 13.048], [12.288, 10.807, 0.795], [12.857, 6.216, 12.71], [13.595, 13.431, 4.486], [9.637, 10.576, 8.943], [4.624, 1.512, 4.937], [0.367, 4.71, 1.638], [1.484, 6.883, 5.203], [12.046, 15.174, 6.623], [6.43, 7.154, 12.596], [7.388, 9.083, 11.298], [0.641, 14.42, 14.069], [9.272, 14.278, 9.134], [2.862, 13.648, 11.069], [10.194, 4.443, 14.357], [13.289, 4.043, 9.891]], "Se": [[11.301, 2.175, 6.182], [4.579, 7.056, 9.286], [8.042, 0.949, 8.394], [4.138, 7.692, 12.862], [14.652, 14.37, 2.549], [8.734, 13.577, 11.341], [11.163, 2.365, 13.74], [10.439, 6.135, 12.772], [14.383, 10.789, 1.755], [8.499, 8.496, 9.27], [4.961, 14.628, 10.463], [11.429, 1.046, 2.089], [5.624, 10.577, 10.73], [13.507, 14.922, 14.18], [11.031, 12.83, 1.158], [14.376, 14.973, 6.155], [11.291, 4.79, 1.237], [11.25, 13.715, 4.918], [14.027, 4.228, 12.161], [6.945, 5.163, 11.401]], "Te": [[14.971, 2.464, 8.688], [8.247, 4.607, 7.213], [1.575, 9.743, 10.741], [8.387, 10.464, 1.65], [8.164, 14.803, 3.292], [13.631, 7.074, 15.08], [9.079, 10.03, 13.014], [3.943, 3.259, 13.704], [8.332, 10.67, 4.371], [3.575, 12.325, 13.204], [1.865, 12.186, 9.171], [3.415, 9.224, 2.488], [2.317, 0.214, 0.665], [6.652, 8.51, 4.826], [7.705, 4.229, 0.09], [11.851, 14.526, 9.126], [10.616, 8.875, 1.423], [10.833, 3.271, 10.22], [2.053, 1.9, 4.8], [10.724, 7.234, 4.771], [8.526, 0.9, 15.013], [4.003, 6.209, 5.375], [0.958, 11.845, 13.912], [14.863, 2.553, 0.37], [8.386, 6.488, 3.642], [0.83, 7.986, 14.164], [11.734, 9.522, 7.788], [2.195, 5.793, 0.039], [2.04, 10.852, 5.849], [2.743, 11.78, 1.91], [7.611, 1.332, 12.437], [8.361, 12.419, 7.563], [10.661, 5.98, 7.338], [12.855, 8.042, 10.845], [12.533, 12.158, 11.712], [4.263, 0.412, 13.94], [4.743, 10.418, 6.741], [12.942, 10.109, 13.497], [5.308, 14.119, 4.472], [2.539, 4.056, 2.995], [2.522, 13.272, 4.352], [5.392, 2.946, 7.076], [3.85, 2.795, 9.325], [13.663, 5.639, 3.341], [14.087, 10.881, 4.664], [8.242, 2.327, 3.99], [6.322, 14.922, 1.126], [4.994, 14.154, 7.899], [1.702, 4.481, 8.868], [0.883, 8.122, 2.986], [13.779, 6.374, 8.788], [2.34, 14.808, 7.528], [13.714, 11.368, 7.53], [7.17, 6.977, 15.104], [1.09, 0.276, 11.752], [5.749, 3.028, 3.089], [1.227, 8.349, 7.403], [15.02, 4.867, 5.589]]}}, "run_times": ["melt and quench on a learned NEP in LAMMPS, and an anneal on PET-MAD-S 1.6, 6 runs (100 atoms): 1,166 to 2,184 s each on 4 vCPUs (AMD EPYC).", "r²SCAN+rVV10 relaxation in VASP, 6 runs (100 atoms): 764 to 2,760 s each on 16 vCPUs (AMD EPYC, Intel Xeon).", "r²SCAN response to a field in VASP, 3 runs (100 atoms): 3,132 to 6,913 s each on 16 vCPUs (AMD EPYC).", "r²SCAN+rVV10 force constants in VASP, 3 runs (100 atoms): 625 to 733 s each on 16 vCPUs (AMD EPYC).", "r²SCAN+rVV10 elastic constants in VASP, 6 runs (100 atoms): 812 to 1,309 s each on 16 vCPUs (AMD EPYC, Intel Xeon).", "HSE06 levels in VASP, 4 runs (100 atoms): 236 to 305 s each on 16 vCPUs (AMD EPYC).", "r²SCAN optical spectrum in VASP, 4 runs (100 atoms): 432 to 679 s each on 16 vCPUs (AMD EPYC, Intel Xeon).", "r²SCAN response to a field in VASP, with no result: 117 s on 16 vCPUs (AMD EPYC)."]}